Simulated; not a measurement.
{"formula": "In2NpO6", "space_group": "P4_2/mnm", "property": "magnetic ground state among collinear orders", "method": {"name": "r²SCAN+U (U = 1 eV on Np)", "program": "dft", "known_error": "Our tests don't give its error for the magnetic order of a compound of Np or Pu, and it can choose the wrong order, or give one to a crystal that really has none."}, "notes": ["The moments are spins alone, and a site's is that within a sphere whose radius is about 0.4 of its atom's shortest bond.", "A label such as O1 counts that element's sites, in the structure's order.", "The values with spin–orbit coupling rest on a further run, with no atom moved and the spins started along c. All the others leave it out. A small change in an actinide's spin doesn't show that the coupling matters little.", "The moments on neptunium are the spins alone, without the orbital moment, which opposes the spin and is usually as large or larger. The real moments on neptunium, and their order, may be quite different, or they may vanish.", "With spin–orbit coupling a gap in r²SCAN+U is usually too narrow, so it needn't be nearer the real one than the gap without."], "caution": "Some of these results are doubtful; see the notes after them.", "values": {"magnetic_order": "antiferromagnetic", "kind_of_order_is_decided_in_this_method": true, "net_moment_μB_per_formula_unit": 0.0, "site_moments_μB": {"Np": [1.08, -1.08], "O1": [0.04, -0.04], "O2": [0.05, -0.05]}, "with_spin_orbit": {"sizes_of_spin_moments_μB": {"Np": 0.99}}, "without_it_on_the_same_k_points": {"sizes_of_spin_moments_μB": {"Np": 1.08}}, "list_of_orders": [{"order": "the ground state's order (spins opposed in half of the Np–Np pairs at 4.93 Å and half at 6.06 Å)", "energy_meV_per_magnetic_atom": -1.5}, {"order": "spins opposed in all of the Np–Np pairs at 4.93 Å and half at 6.06 Å", "energy_meV_per_magnetic_atom": -0.5}, {"order": "spins opposed in none of the Np–Np pairs at 4.93 Å and all at 6.06 Å", "energy_meV_per_magnetic_atom": -0.2}, {"order": "spins opposed in none of the Np–Np pairs at 4.93 Å and half at 6.06 Å", "energy_meV_per_magnetic_atom": -0.1}, {"order": "parallel spins", "energy_meV_per_magnetic_atom": 0}]}, "structure": {"cell": {"a": 4.934, "c": 9.898}, "sites": [["In", "4e", 0, 0, 0.3342], ["Np", "2a", 0, 0, 0], ["O", "4f", 0.297, 0.297, 0], ["O", "8j", 0.307, 0.307, 0.3401]], "relaxed_in": "r²SCAN+U (U = 1 eV on Np)", "starting_structure": "a calculated one from the Alexandria database"}, "ground_state": {"method": "r²SCAN+U", "program": "dft", "energy_above_hull_meV_per_atom": 7}, "notes_on_the_results": {"notes": ["By their coarse meshes of k-points, the list's energies can be several meV off.", "Spins are opposed in half of the Np–Np pairs at 4.93 Å and in half at 6.06 Å. The spins form (100) layers 2.5 Å apart, two up and two down.", "This is the lowest state found from six collinear starts. The list's distances and energies, per Np, are from rougher runs with fewer k-points, on the structure relaxed from parallel spins. With the full k-points, and relaxed only where that promised a gain, this state lies 1.5 meV per Np below parallel spins. Relaxing this order promised next to no gain, so its structure is the one to which the parallel start relaxed. The list leaves out the state without moments, which lies at +912.", "The electrons with a U may settle in several states, and this is the lowest that a search found in this cell.", "The ground state's band edges weren't searched for again with spin–orbit coupling, so its gap with that may be too wide."]}}